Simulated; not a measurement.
{"formula": "Hf2ZrIn3", "space_group": "Cmmm", "property": "orbital make-up of the electronic states", "method": {"name": "r²SCAN, with Löwdin's projections of the states", "program": "our DFT code", "known_error": "In our tests on 61 crystals, our DFT code and VASP agreed within 0.05 eV on a centre and 1 point on a share nine times in ten, but another choice of orbitals often changes a share by 10 to 60% of itself, and typically moves a centre by 0.1 eV, or by 0.3 for an early metal's d and 0.7 for a metal's p."}, "notes": ["Our DFT code projects the states on free atoms' orbitals, made orthogonal by Löwdin's method, and our own script averages over energy, so counts and shares are approximate.", "A shell's centre is the mean energy of the middle 80% of its filled states, over all its element's atoms, and its marks are the means around their 10% and 90% points. Its count includes its share of the bonds, so a formally empty shell has one too.", "Energies are from the Fermi level, and states are counted down to −17 eV. A shell may have gaps between its marks, so its centre is a mean and needn't be a level. Weight in a distant band can pull a mark far out, and the centre too.", "Densities of states are of both spins, and are converged to about 5%, except beside narrow peaks and in dips. Those at the Fermi level are averaged over about 0.1 eV, so beside a steep edge they take in its tail.", "The rest of the states lies in shells that aren't named, such as most elements' outer s, or in no orbital, as between the atoms. Most metals' empty p shells aren't projected on, so their neighbours' counts and shares take in part of that weight.", "These states are calculated without spin–orbit coupling, which would split Hf 5d and In 5p."], "structure": {"cell": {"a": 4.406, "b": 13.227, "c": 4.435}, "sites": [["Hf", "4i", 0, 0.332, 0], ["Zr", "2a", 0, 0, 0], ["In", "2c", 0.5, 0, 0.5], ["In", "4j", 0, 0.1672, 0.5]], "relaxed_in": "r²SCAN", "starting_structure": "a calculated one from the Alexandria database"}, "values": {"filled_shells": {"Hf 5d": {"electrons_per_atom": 3.1, "centre_eV": -1.76, "lower_mark_eV": -5.2, "upper_mark_eV": -0.3}, "Zr 4d": {"electrons_per_atom": 3.2, "centre_eV": -1.64, "lower_mark_eV": -4.8, "upper_mark_eV": -0.3}, "In 5s": {"electrons_per_atom": 1.0, "centre_eV": -6.31, "lower_mark_eV": -8.7, "upper_mark_eV": -3.0}, "In 5p": {"electrons_per_atom": 2.3, "centre_eV": -3.06, "lower_mark_eV": -7.0, "upper_mark_eV": -0.9}}, "states_at_the_fermi_level_per_eV_per_atom": 0.56, "mean_states_per_eV_per_atom_in_ranges_from_the_fermi_level": {"−1.5 to 0 eV": 0.69, "−0.3 to 0 eV": 0.64, "0 to 0.3 eV": 0.51, "0 to 1.5 eV": 0.51}, "shares_at_the_fermi_level_percent": {"Hf 5d": 52, "Zr 4d": 25, "In 5p": 15, "In 5s": 2, "the rest": 6}, "states_at_the_fermi_level_per_eV_per_atom_of_its_element": {"Hf 5d": 0.88, "Zr 4d": 0.85, "In 5s": 0.024, "In 5p": 0.16}}, "ground_state": {"method": "r²SCAN", "program": "our DFT code", "energy_above_hull_meV_per_atom": 0, "magnetic_order": "none"}, "notes_on_the_results": {"notes": ["Within 1.5 eV of the Fermi level the density of states, per eV and atom and averaged over about 0.1 eV, is highest (0.99) at −0.70 eV. It stays above half of that from −1.23 to +0.38 eV. Within 1.5 eV of the Fermi level it is lowest (0.42) at +0.90 eV."]}, "run_times": {"this_property": ["Our DFT code, r²SCAN single point with density of states (6 atoms, 648 k-points, 3,840-point k-mesh for the density of states): 27 s on 16 vCPUs (AMD EPYC)."]}}